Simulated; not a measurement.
{"series": "Knocking atoms off AlN(0001), with OH on three in four of the top Al atoms and H₂O on the rest, along the normal", "what_changes": "the kicked atoms", "about": "These values are gathered from the members' own records, and the series may have further members that aren't given here. A pair of members is compared in the methods that have both. The methods disagree on it if two put it in opposite orders, each by more than any stated margin, and it's otherwise too close to tell if one is within that margin. Signs are counted likewise. A percentage is null where the mean size is within the margin. Agreement between methods doesn't show that they're right.", "quantities": [{"quantity": "the least kick that takes it off, in eV", "methods_and_checks": ["Molecular dynamics in r²SCAN in VASP, on few k-points, with each threshold found to within 3%. Where surfaces are compared, each has one site, chosen for its few bonds to the host, and beside a foreign atom if any is. It needn't be the easiest site. A group's atoms all get the same velocity, and the threshold for a recoil of just one of them could be quite different. A sample was searched again in other functionals. Three thresholds in r²SCAN were checked against electron-beam damage. A threshold's largest part is the energy to free an atom, which was checked by 24 elements' cohesive energies, without zero-point or spin–orbit terms. In r²SCAN those are a mean of 0.36 eV (6%) off, and the differences between elements 0.51 eV (25%), of which 94% have the right sign. The three thresholds meet the marks that were set beforehand, and those differences miss theirs, of 20%. Neither check has a surface of this sort, so it's unchecked."], "members": [{"member": "Al(OH) from atom 84, with 3 bonds to N", "note": "Its own record lists doubts.", "r²SCAN": 12.3}, {"member": "Al(OH₂) from atom 92, with 3 bonds to N", "note": "Al leaves. A weaker kick tears the group apart, so this doesn't show how strongly its leading atom is held. Its own record lists doubts.", "r²SCAN": 24.5}, {"member": "H from atom 107, with 1 bond to O", "r²SCAN": 6.04}, {"member": "N from atom 75, with 4 bonds to Al", "r²SCAN": 15.7}]}, {"quantity": "the frozen removal energy, in eV", "methods_and_checks": ["In VASP, on few k-points. The energy to take the kicked atoms far away with every atom frozen, theirs and the slab's, as single points on the r²SCAN structure. The slab and the free atoms are each neutral, and each the lowest that a few starting spins led to. The other methods start from r²SCAN's electronic states, and only rVV10 has long-range dispersion. Nothing relaxes, so it's more than a desorption energy. It can't be measured."], "members": [{"member": "Al(OH) from atom 84, with 3 bonds to N", "note": "Its own record lists doubts.", "r²SCAN": 9.81, "r²SCAN+rVV10": 10.11, "PBEsol": 9.64, "RPBE": 8.23, "HSE06": 9.66}, {"member": "Al(OH₂) from atom 92, with 3 bonds to N", "note": "Its own record lists doubts.", "r²SCAN": 15.0, "r²SCAN+rVV10": 15.34, "PBEsol": 15.13, "RPBE": 13.3, "HSE06": 14.86}, {"member": "H from atom 107, with 1 bond to O", "r²SCAN": 5.34, "r²SCAN+rVV10": 5.37, "PBEsol": 5.61, "RPBE": 5.13, "HSE06": 5.35}, {"member": "N from atom 75, with 4 bonds to Al", "r²SCAN": 11.44, "r²SCAN+rVV10": 11.52, "PBEsol": 11.41, "RPBE": 10.5, "HSE06": 11.29}], "agreement": {"margin": 0.1, "all methods": {"on_each_member's_sign": {"agree": 4, "disagree": 0}, "on_each_pair's_order": {"agree": 6, "disagree": 0}}, "r²SCAN+rVV10 against r²SCAN": {"on_each_member's_sign": {"agree": 4, "disagree": 0}, "on_each_pair's_order": {"agree": 6, "disagree": 0}, "mean_difference": 0.187, "mean_absolute_difference_as_percent_of_the_mean_size": 1.8, "mean_absolute_difference_in_changes_between_members_as_percent_of_their_mean_size": 3.8}, "PBEsol against r²SCAN": {"on_each_member's_sign": {"agree": 4, "disagree": 0}, "on_each_pair's_order": {"agree": 6, "disagree": 0}, "mean_difference": 0.05, "mean_absolute_difference_as_percent_of_the_mean_size": 1.4, "mean_absolute_difference_in_changes_between_members_as_percent_of_their_mean_size": 4.8}, "RPBE against r²SCAN": {"on_each_member's_sign": {"agree": 4, "disagree": 0}, "on_each_pair's_order": {"agree": 6, "disagree": 0}, "mean_difference": -1.11, "mean_absolute_difference_as_percent_of_the_mean_size": 10.7, "mean_absolute_difference_in_changes_between_members_as_percent_of_their_mean_size": 16.7}, "HSE06 against r²SCAN": {"on_each_member's_sign": {"agree": 4, "disagree": 0}, "on_each_pair's_order": {"agree": 6, "disagree": 0}, "mean_difference": -0.108, "mean_absolute_difference_as_percent_of_the_mean_size": 1.1, "mean_absolute_difference_in_changes_between_members_as_percent_of_their_mean_size": 1.6}}}]}